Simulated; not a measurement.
{"formula": "Sr6ScAl(BO3)6", "space_group": "R-3", "property": "shifts of the vibrations at Γ with pressure", "method": {"name": "harmonic modes at Γ, from force constants by perturbation theory in r²SCAN, in cells with 2% less and more volume, with the shape and atoms relaxed", "program": "The DFT code, with our own scripts for the modes and their slopes", "known_error": "In our tests on 14 insulators without moments, half of 62 measured slopes, all under 10 cm⁻¹ per GPa, were met within 0.4, and nine in ten within 1.1."}, "notes": ["A Grüneisen parameter is −d ln ν/d ln V, and a slope is that times the frequency over the bulk modulus, both at zero pressure and 0 K.", "In our tests, two codes' Grüneisen parameters differed by up to 0.15 for lines above 170 cm⁻¹, and mostly by up to 0.4 for those from 90 to 150, and none under 90 was compared. For a line near 90 cm⁻¹ that pressure softens fast, they were −5.9 and −4.4.", "Polar modes are taken at their transverse frequencies.", "The remaining notes are on the crystal's structure and ground state.", "The gap in r²SCAN is typically 20 to 30% too narrow, by our tests."], "structure": {"cell": {"a": 12.04, "c": 9.002}, "sites": [["Sr", "18f", 0.0401, 0.4727, 0.305], ["Sc", "3a", 0, 0, 0], ["Al", "3b", 0, 0, 0.5], ["B", "18f", 0.056, 0.1864, 0.2388], ["O", "18f", 0.0108, 0.2643, 0.1914], ["O", "18f", 0.0279, 0.8754, 0.1428], ["O", "18f", 0.0439, 0.1501, 0.3862]], "relaxed_in": "r²SCAN", "starting_structure": "a calculated one from the Materials Cloud three-dimensional crystals database, as copied in the data set Massive Atomic Diversity"}, "values": {"highest_mode_slope_cm-1_per_GPa": 5.9, "highest_mode_gruneisen_parameter": 0.43, "least_gruneisen_parameter_of_modes_from_50_cm-1": -0.07, "modes": [{"frequency_cm-1": 105, "symmetry": "Ag", "allowed_in": "Raman", "gruneisen_parameter": 2.0, "slope_cm-1_per_GPa": 2.1, "kinetic_energy_and_motion": "Sr 94%"}, {"frequency_cm-1": 107, "symmetry": "Au", "allowed_in": "infrared", "gruneisen_parameter": 2.6, "slope_cm-1_per_GPa": 2.9, "kinetic_energy_and_motion": "Sr 88%"}, {"frequency_cm-1": 109, "symmetry": "Eg", "allowed_in": "Raman", "gruneisen_parameter": 1.8, "slope_cm-1_per_GPa": 2.1, "kinetic_energy_and_motion": "Sr 96%"}, {"frequency_cm-1": 113, "symmetry": "Eu", "allowed_in": "infrared", "gruneisen_parameter": 1.5, "slope_cm-1_per_GPa": 1.8, "kinetic_energy_and_motion": "Sr 94%"}, {"frequency_cm-1": 125, "symmetry": "Ag", "allowed_in": "Raman", "gruneisen_parameter": 2.5, "slope_cm-1_per_GPa": 3.2, "kinetic_energy_and_motion": "Sr 88%"}, {"frequency_cm-1": 135, "symmetry": "Eu", "allowed_in": "infrared", "gruneisen_parameter": 2.4, "slope_cm-1_per_GPa": 3.4, "kinetic_energy_and_motion": "Sr 78%"}, {"frequency_cm-1": 139, "symmetry": "Eg", "allowed_in": "Raman", "gruneisen_parameter": 2.0, "slope_cm-1_per_GPa": 2.8, "kinetic_energy_and_motion": "Sr 93%"}, {"frequency_cm-1": 146, "symmetry": "Au", "allowed_in": "infrared", "gruneisen_parameter": 3.1, "slope_cm-1_per_GPa": 4.6, "kinetic_energy_and_motion": "Sr 53%, O 32%"}, {"frequency_cm-1": 153, "symmetry": "Ag", "allowed_in": "Raman", "gruneisen_parameter": 1.8, "slope_cm-1_per_GPa": 2.8, "kinetic_energy_and_motion": "Sr 94%"}, {"frequency_cm-1": 170, "symmetry": "Ag", "allowed_in": "Raman", "gruneisen_parameter": 3.08, "slope_cm-1_per_GPa": 5.4, "kinetic_energy_and_motion": "O 88%; shifts BO₃ groups"}, {"frequency_cm-1": 175, "symmetry": "Au", "allowed_in": "infrared", "gruneisen_parameter": 1.81, "slope_cm-1_per_GPa": 3.2, "kinetic_energy_and_motion": "Sr 72%"}, {"frequency_cm-1": 175, "symmetry": "Eg", "allowed_in": "Raman", "gruneisen_parameter": 1.35, "slope_cm-1_per_GPa": 2.4, "kinetic_energy_and_motion": "Sr 93%"}, {"frequency_cm-1": 186, "symmetry": "Eu", "allowed_in": "infrared", "gruneisen_parameter": 1.73, "slope_cm-1_per_GPa": 3.3, "kinetic_energy_and_motion": "O 69%"}, {"frequency_cm-1": 197, "symmetry": "Au", "allowed_in": "infrared", "gruneisen_parameter": 2.33, "slope_cm-1_per_GPa": 4.7, "kinetic_energy_and_motion": "O 73%"}, {"frequency_cm-1": 204, "symmetry": "Eu", "allowed_in": "infrared", "gruneisen_parameter": 2.11, "slope_cm-1_per_GPa": 4.4, "kinetic_energy_and_motion": "Sr 47%, O 42%"}, {"frequency_cm-1": 210, "symmetry": "Eg", "allowed_in": "Raman", "gruneisen_parameter": 1.51, "slope_cm-1_per_GPa": 3.3, "kinetic_energy_and_motion": "O 82%; shifts BO₃ groups"}, {"frequency_cm-1": 220, "symmetry": "Ag", "allowed_in": "Raman", "gruneisen_parameter": 2.12, "slope_cm-1_per_GPa": 4.8, "kinetic_energy_and_motion": "O 84%"}, {"frequency_cm-1": 228, "symmetry": "Eg", "allowed_in": "Raman", "gruneisen_parameter": 1.91, "slope_cm-1_per_GPa": 4.5, "kinetic_energy_and_motion": "O 90%; turns BO₃ groups"}, {"frequency_cm-1": 232, "symmetry": "Eu", "allowed_in": "infrared", "gruneisen_parameter": 1.91, "slope_cm-1_per_GPa": 4.5, "kinetic_energy_and_motion": "O 70%"}, {"frequency_cm-1": 243, "symmetry": "Eu", "allowed_in": "infrared", "gruneisen_parameter": 1.18, "slope_cm-1_per_GPa": 2.9, "kinetic_energy_and_motion": "O 73%, Sc 17%"}, {"frequency_cm-1": 246, "symmetry": "Au", "allowed_in": "infrared", "gruneisen_parameter": 1.79, "slope_cm-1_per_GPa": 4.5, "kinetic_energy_and_motion": "O 83%; turns BO₃ groups"}, {"frequency_cm-1": 250, "symmetry": "Eg", "allowed_in": "Raman", "gruneisen_parameter": 1.56, "slope_cm-1_per_GPa": 4.0, "kinetic_energy_and_motion": "O 92%; turns BO₃ groups"}, {"frequency_cm-1": 250, "symmetry": "Ag", "allowed_in": "Raman", "gruneisen_parameter": 1.87, "slope_cm-1_per_GPa": 4.8, "kinetic_energy_and_motion": "O 86%"}, {"frequency_cm-1": 263, "symmetry": "Au", "allowed_in": "infrared", "gruneisen_parameter": 1.39, "slope_cm-1_per_GPa": 3.7, "kinetic_energy_and_motion": "O 66%, B 15%; shifts BO₃ groups"}, {"frequency_cm-1": 268, "symmetry": "Eg", "allowed_in": "Raman", "gruneisen_parameter": 1.64, "slope_cm-1_per_GPa": 4.5, "kinetic_energy_and_motion": "O 83%; shifts BO₃ groups"}, {"frequency_cm-1": 273, "symmetry": "Eu", "allowed_in": "infrared", "gruneisen_parameter": 1.32, "slope_cm-1_per_GPa": 3.7, "kinetic_energy_and_motion": "O 85%; turns BO₃ groups"}, {"frequency_cm-1": 309, "symmetry": "Ag", "allowed_in": "Raman", "gruneisen_parameter": 1.31, "slope_cm-1_per_GPa": 4.2, "kinetic_energy_and_motion": "O 83%; shifts BO₃ groups"}, {"frequency_cm-1": 315, "symmetry": "Au", "allowed_in": "infrared", "gruneisen_parameter": 1.04, "slope_cm-1_per_GPa": 3.4, "kinetic_energy_and_motion": "O 66%, Sc 28%"}, {"frequency_cm-1": 328, "symmetry": "Eg", "allowed_in": "Raman", "gruneisen_parameter": 1.42, "slope_cm-1_per_GPa": 4.8, "kinetic_energy_and_motion": "O 85%; shifts BO₃ groups"}, {"frequency_cm-1": 330, "symmetry": "Eu", "allowed_in": "infrared", "gruneisen_parameter": 1.43, "slope_cm-1_per_GPa": 4.8, "kinetic_energy_and_motion": "O 75%; shifts BO₃ groups"}, {"frequency_cm-1": 344, "symmetry": "Eg", "allowed_in": "Raman", "gruneisen_parameter": 1.68, "slope_cm-1_per_GPa": 5.9, "kinetic_energy_and_motion": "O 98%; turns BO₃ groups"}, {"frequency_cm-1": 355, "symmetry": "Ag", "allowed_in": "Raman", "gruneisen_parameter": 0.86, "slope_cm-1_per_GPa": 3.1, "kinetic_energy_and_motion": "O 89%"}, {"frequency_cm-1": 359, "symmetry": "Eu", "allowed_in": "infrared", "gruneisen_parameter": 1.71, "slope_cm-1_per_GPa": 6.3, "kinetic_energy_and_motion": "O 70%, Sc 23%"}, {"frequency_cm-1": 360, "symmetry": "Au", "allowed_in": "infrared", "gruneisen_parameter": 1.27, "slope_cm-1_per_GPa": 4.7, "kinetic_energy_and_motion": "O 70%, Sc 18%"}, {"frequency_cm-1": 384, "symmetry": "Au", "allowed_in": "infrared", "gruneisen_parameter": 1.63, "slope_cm-1_per_GPa": 6.4, "kinetic_energy_and_motion": "O 74%, Al 20%; turns BO₃ groups"}, {"frequency_cm-1": 411, "symmetry": "Au", "allowed_in": "infrared", "gruneisen_parameter": 1.03, "slope_cm-1_per_GPa": 4.3, "kinetic_energy_and_motion": "Al 53%, O 38%"}, {"frequency_cm-1": 452, "symmetry": "Ag", "allowed_in": "Raman", "gruneisen_parameter": 1.17, "slope_cm-1_per_GPa": 5.4, "kinetic_energy_and_motion": "O 89%; turns BO₃ groups"}, {"frequency_cm-1": 453, "symmetry": "Eu", "allowed_in": "infrared", "gruneisen_parameter": 0.87, "slope_cm-1_per_GPa": 4.1, "kinetic_energy_and_motion": "Al 72%, O 22%; stretches Al–O"}, {"frequency_cm-1": 585, "symmetry": "Eg", "allowed_in": "Raman", "gruneisen_parameter": 0.35, "slope_cm-1_per_GPa": 2.1, "kinetic_energy_and_motion": "O 91%; bends BO₃ groups"}, {"frequency_cm-1": 587, "symmetry": "Eu", "allowed_in": "infrared", "gruneisen_parameter": 0.35, "slope_cm-1_per_GPa": 2.1, "kinetic_energy_and_motion": "O 90%; bends BO₃ groups"}, {"frequency_cm-1": 598, "symmetry": "Au", "allowed_in": "infrared", "gruneisen_parameter": 0.31, "slope_cm-1_per_GPa": 1.9, "kinetic_energy_and_motion": "O 88%; bends BO₃ groups"}, {"frequency_cm-1": 599, "symmetry": "Ag", "allowed_in": "Raman", "gruneisen_parameter": 0.37, "slope_cm-1_per_GPa": 2.2, "kinetic_energy_and_motion": "O 92%; bends BO₃ groups"}, {"frequency_cm-1": 612, "symmetry": "Eg", "allowed_in": "Raman", "gruneisen_parameter": 0.33, "slope_cm-1_per_GPa": 2.0, "kinetic_energy_and_motion": "O 91%; bends BO₃ groups"}, {"frequency_cm-1": 614, "symmetry": "Au", "allowed_in": "infrared", "gruneisen_parameter": 0.37, "slope_cm-1_per_GPa": 2.4, "kinetic_energy_and_motion": "O 87%; bends BO₃ groups"}, {"frequency_cm-1": 619, "symmetry": "Ag", "allowed_in": "Raman", "gruneisen_parameter": 0.31, "slope_cm-1_per_GPa": 2.0, "kinetic_energy_and_motion": "O 87%; bends BO₃ groups"}, {"frequency_cm-1": 632, "symmetry": "Eu", "allowed_in": "infrared", "gruneisen_parameter": 0.41, "slope_cm-1_per_GPa": 2.6, "kinetic_energy_and_motion": "O 85%; bends BO₃ groups"}, {"frequency_cm-1": 746, "symmetry": "Eu", "allowed_in": "infrared", "gruneisen_parameter": -0.07, "slope_cm-1_per_GPa": -0.5, "kinetic_energy_and_motion": "B 77%, O 22%; bends BO₃ groups"}, {"frequency_cm-1": 751, "symmetry": "Au", "allowed_in": "infrared", "gruneisen_parameter": -0.04, "slope_cm-1_per_GPa": -0.3, "kinetic_energy_and_motion": "B 76%, O 23%; bends BO₃ groups"}, {"frequency_cm-1": 760, "symmetry": "Eg", "allowed_in": "Raman", "gruneisen_parameter": -0.02, "slope_cm-1_per_GPa": -0.1, "kinetic_energy_and_motion": "B 76%, O 24%; bends BO₃ groups"}, {"frequency_cm-1": 766, "symmetry": "Ag", "allowed_in": "Raman", "gruneisen_parameter": 0.02, "slope_cm-1_per_GPa": 0.2, "kinetic_energy_and_motion": "B 73%, O 27%; bends BO₃ groups"}, {"frequency_cm-1": 931, "symmetry": "Au", "allowed_in": "infrared", "gruneisen_parameter": 0.29, "slope_cm-1_per_GPa": 2.7, "kinetic_energy_and_motion": "O 97%; stretches B–O symmetrically"}, {"frequency_cm-1": 934, "symmetry": "Eg", "allowed_in": "Raman", "gruneisen_parameter": 0.31, "slope_cm-1_per_GPa": 3.0, "kinetic_energy_and_motion": "O 99%; stretches B–O symmetrically"}, {"frequency_cm-1": 943, "symmetry": "Eu", "allowed_in": "infrared", "gruneisen_parameter": 0.32, "slope_cm-1_per_GPa": 3.1, "kinetic_energy_and_motion": "O 98%; stretches B–O symmetrically"}, {"frequency_cm-1": 950, "symmetry": "Ag", "allowed_in": "Raman", "gruneisen_parameter": 0.3, "slope_cm-1_per_GPa": 2.9, "kinetic_energy_and_motion": "O 98%; stretches B–O symmetrically"}, {"frequency_cm-1": 1212, "symmetry": "Eg", "allowed_in": "Raman", "gruneisen_parameter": 0.35, "slope_cm-1_per_GPa": 4.4, "kinetic_energy_and_motion": "B 75%, O 25%; stretches B–O antisymmetrically"}, {"frequency_cm-1": 1221, "symmetry": "Au", "allowed_in": "infrared", "gruneisen_parameter": 0.33, "slope_cm-1_per_GPa": 4.1, "kinetic_energy_and_motion": "B 76%, O 23%; stretches B–O antisymmetrically"}, {"frequency_cm-1": 1233, "symmetry": "Eu", "allowed_in": "infrared", "gruneisen_parameter": 0.24, "slope_cm-1_per_GPa": 3.1, "kinetic_energy_and_motion": "B 74%, O 26%; stretches B–O antisymmetrically"}, {"frequency_cm-1": 1278, "symmetry": "Eg", "allowed_in": "Raman", "gruneisen_parameter": 0.42, "slope_cm-1_per_GPa": 5.5, "kinetic_energy_and_motion": "B 73%, O 27%; stretches B–O antisymmetrically"}, {"frequency_cm-1": 1285, "symmetry": "Ag", "allowed_in": "Raman", "gruneisen_parameter": 0.25, "slope_cm-1_per_GPa": 3.3, "kinetic_energy_and_motion": "B 73%, O 27%; stretches B–O antisymmetrically"}, {"frequency_cm-1": 1300, "symmetry": "Au", "allowed_in": "infrared", "gruneisen_parameter": 0.44, "slope_cm-1_per_GPa": 5.8, "kinetic_energy_and_motion": "B 74%, O 26%; stretches B–O antisymmetrically"}, {"frequency_cm-1": 1301, "symmetry": "Eu", "allowed_in": "infrared", "gruneisen_parameter": 0.53, "slope_cm-1_per_GPa": 7.0, "kinetic_energy_and_motion": "B 72%, O 28%; stretches B–O antisymmetrically"}, {"frequency_cm-1": 1338, "symmetry": "Ag", "allowed_in": "Raman", "gruneisen_parameter": 0.43, "slope_cm-1_per_GPa": 5.9, "kinetic_energy_and_motion": "B 68%, O 32%; stretches B–O antisymmetrically"}], "bulk_modulus_GPa": 98, "percent_change_of_axes_for_1_percent_of_volume": {"a": 0.4, "c": 0.2}}, "ground_state": {"method": "r²SCAN", "program": "dft", "energy_above_hull_meV_per_atom": 0, "magnetic_order": "none"}, "notes_on_the_results": {"notes": ["A separate calculation of its harmonic spectrum, by frozen waves, found no imaginary mode at its own wavevectors."]}, "run_times": {"this_property": ["r²SCAN relaxation in a fixed cell, 5 runs (32 atoms, 100 k-points): from 13 s (3 steps) to 27 s (6 steps) on 16 vCPUs (AMD EPYC), summing to 97 s.", "r²SCAN DFPT Γ-point phonons with their ground state, 3 runs (32 atoms, 3×3×3 k-mesh): 33 to 65 s each on 16 vCPUs (AMD EPYC), summing to 2.5 min.", "Together these used 65 vCPU-minutes."]}}